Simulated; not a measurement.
{"formula": "YAg2Si2", "space_group": "I4/mmm", "property": "optical response and colour of a metal", "method": {"name": "r²SCAN", "program": "dft", "known_error": "In our tests on 21 metals, its reflectance near 633 nm missed the measured one by 4 percentage points in the median, but by 19 to 28 in copper, TiN and AuAl₂, and in an earlier test by 38 in VN."}, "notes": ["The spectrum is that of independent particles, without local fields or spin–orbit coupling. The free electrons' damping isn't calculated, but taken as 0.1 eV. The transitions between bands are smeared by 0.1 eV, and their lifetimes, which would smooth peaks and dips, are left out.", "A reflectance is a flat surface's at normal incidence, and the colour is that of its mirror reflection in daylight. They and ε are means over polarisations. The film is free-standing and has that mean ε, and the sunlight is AM1.5G. The sphere is far smaller than the wavelength, and a value for a range is a mean over photon energy.", "r²SCAN puts the filled d bands of Ag too high, so any transitions from them begin too low, in a true metal by some tenths of an eV.", "The lowest plasmon is taken as the first energy at which ε₁ rises through zero with an ε₂ under 2, or under 5 if that zero is sharp. The strongest peak of energy loss can lie far higher. Over 8 eV ε₁ often grazes zero, so the plasmon can be many eV wide, and another zero could have counted. Its energy hasn't been tested against measurement."], "values": {"unscreened_plasma_energy_of_free_electrons_eV": 4.44, "least_unscreened_plasma_energy_over_polarisations_eV": 4.25, "polarisation_of_plasmon_and_onset": "none, as they are those of the mean ε", "lowest_plasmon_eV": 14.68, "interband_onset_eV": null, "reflectance_percent": {"450 nm": 45, "550 nm": 46, "633 nm": 49, "650 nm": 50}, "permittivity_at_633_nm": {"ε1": 0.64, "ε2": 16}, "interband_ε2": {"0.5 eV": 9.0, "0.75 eV": 40, "1 eV": 36, "1.25 eV": 19, "1.5 eV": 16, "2 eV": 15, "3 eV": 13, "5 eV": 9.0}, "colour_CIELAB": {"L*": 73, "a*": 3, "b*": 1, "C*": 3}, "sunlight_absorbed_by_an_opaque_piece_percent": 47, "daylight_through_a_10_nm_film_percent": 31, "width_of_hyperbolic_range_eV": 0.0, "absorption_of_a_small_sphere_in_water_um2_per_um3": {"400 to 700 nm": 16, "700 to 1350 nm": 7.1}, "mean_interband_ε2_from_800_to_2500_nm": 27}, "structure": {"cell": {"a": 4.131, "c": 10.765}, "sites": [["Y", "2a", 0, 0, 0], ["Ag", "4d", 0, 0.5, 0.25], ["Si", "4e", 0, 0, 0.394]], "relaxed_in": "r²SCAN", "starting_structure": "a calculated one from the Materials Cloud three-dimensional crystals database, as copied in the data set Massive Atomic Diversity"}, "ground_state": {"method": "r²SCAN", "program": "dft", "energy_above_hull_meV_per_atom": 0, "magnetic_order": "none"}, "notes_on_the_results": {"notes": ["The free electrons' plasma energy is 4.44 eV (4.5 across c and 4.3 along c). The mean ε₁ first rises through zero at 0.61 eV, but with an ε₂ of 32 that is too damped to count as a plasmon. The lowest zero that is sharp, or has little loss, is the plasmon at 14.68 eV.", "Up to 8 eV, the mean ε₂ of the transitions between bands has a local peak of 45 at 0.8 eV. It is already over 1 at 0.3 eV, the lowest energy that is looked at, so no onset is given. A clear window, in which it stays under 1 just above the plasmon, is looked for only where the plasmon lies under 5 eV.", "At 633 nm, by axis, ε is 3.1 + 15i across c and −4.2 + 17i along c. Depending on the polarisation, it reflects 45% across c and 57% along c, a contrast of 11 points by the unrounded values.", "The absorption of a small sphere of it in water has no strong, clear peak between 0.5 and 5 eV, but rises to 57 μm² per μm³ by 5 eV. The sphere's plasmon needs ε₁ near −3.5 and a small ε₂.", "From 1.72 eV to 2.36 eV, ε₁ is negative for one polarisation and positive for another, and that is the widest of several such stretches. But to count as hyperbolic it has to be larger in size than ε₂ in both, and no such range is 0.05 eV wide. Within that stretch it comes nearest at 1.88 eV, where ε is 3.5 + 15i across c and −4.8 + 20i along c."]}, "run_times": {"this_property": ["r²SCAN single point with independent-particle optics (5 atoms, 800 k-points, 33 empty bands): 3.6 min on 4 vCPUs (Intel Xeon)."]}}